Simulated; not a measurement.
{"formula": "BaSr2(BO3)2", "space_group": "C2/m", "property": "band gap", "method": {"name": "HSE06, without phonons or spin–orbit coupling, but for the values that name the coupling", "program": "dft", "known_error": "In our tests on crystals other than halides to which it gave 4 to 6 eV, HSE06 missed 14 measured band gaps by 0.4 eV on average, nearly always too narrow, and 28 edges of absorption by as much, either way."}, "values": {"band_gap_eV": 4.68, "gap_type": "direct", "valence_top_at": "Γ", "conduction_bottom_at": "Γ", "least_direct_gap_eV": 4.68, "band_gap_with_spin_orbit_eV": 4.68}, "structure": {"cell": {"a": 9.292, "b": 5.22, "c": 7.217, "beta": 114.18}, "sites": [["Ba", "2a", 0, 0, 0], ["Sr", "4i", 0.1904, 0, 0.6456], ["B", "4i", 0.4721, 0, 0.2817], ["O", "4i", 0.3121, 0, 0.1719], ["O", "8j", 0.057, 0.2728, 0.3331]], "relaxed_in": "r²SCAN", "starting_structure": "a calculated one from the Open Quantum Materials Database"}, "ground_state": {"method": "r²SCAN", "program": "dft", "energy_above_hull_meV_per_atom": 84, "band_gap_eV": 3.59, "magnetic_order": "none"}, "notes_on_the_results": {"notes": ["Spin–orbit coupling doesn't change the gap in r²SCAN on this structure, and so is taken not to change HSE06's."]}, "run_times": {"this_property": ["HSE06 single point with band energies (11 atoms, 30 k-points, bands at 4 k-points): 10 s on 16 vCPUs (AMD EPYC).", "r²SCAN+SOC single point with band energies (11 atoms, 60 k-points, with a search for the band edges over many further k-points): 12 s on 16 vCPUs (AMD EPYC).", "Together these used 5.9 vCPU-minutes.", "Of these, the runs added for a study of the band edges with spin–orbit coupling (methods run: r²SCAN+SOC) used 3.2 vCPU-minutes.", "A calculation may also rest on runs that weren't added for it."]}}